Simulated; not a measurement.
{"formula": "AcMgReO6", "space_group": "P312", "property": "refractive index and optical absorption", "method": {"name": "r²SCAN by independent particles, moved to HSE06's gap, without excitons, local fields, phonons or spin–orbit coupling", "program": "dft", "known_error": "In our tests on 54 crystals with direct gaps over 1.2 eV, it missed the refractive index measured below the gap by 3% on average, while Abbe numbers were about a quarter too high, and absorption near the edge was often only half the measured."}, "notes": ["If p, d or f levels of Re form a band edge, spin–orbit coupling mixes them, which can brighten a weak or forbidden transition, though not one that parity forbids, and can shrink the spread between polarisations.", "The onsets share the error of HSE06's gap. In our tests on 25 oxides of early transition metals to which it gave 2 to 4 eV, HSE06 missed the measured gap, mostly an edge of absorption, by 0.4 eV on average, and was usually too wide.", "The remaining notes are on the crystal's structure and ground state.", "The gap in r²SCAN is typically 20 to 30% too narrow, by our tests.", "With spin–orbit coupling a gap in r²SCAN is usually too narrow, so it needn't be nearer the real one than the gap without."], "caution": "Some of these results are doubtful; see the notes after them.", "structure": {"cell": {"a": 5.236, "c": 5.273}, "sites": [["Mg", "1a", 0, 0, 0], ["Ac", "1d", "1/3", "2/3", 0.5], ["Re", "1e", "2/3", "1/3", 0], ["O", "6l", 0.3588, 0.0583, 0.7954]], "relaxed_in": "r²SCAN", "starting_structure": "a calculated one from the Alexandria database"}, "values": {"refractive_index_at_long_wavelengths": 2.17, "electronic_permittivity": 4.73, "refractive_index_at_589_nm": 2.28, "refractive_index_at_589_nm_by_polarisation": {"across c": 2.26, "along c": 2.31}, "birefringence_at_long_wavelengths": 0.035, "birefringence_at_589_nm": 0.046, "abbe_number": 14, "onset_of_direct_absorption_at_1_per_μm_eV": 3.77, "onset_above_band_gap_eV": 0.4, "onset_of_direct_absorption_at_10_per_μm_eV": 4.03, "direct_absorption_at_589_nm_per_μm": 0, "efficiency_of_an_ideal_solar_cell_0.5_μm_thick_by_direct_absorption_percent": 0.5}, "ground_state": {"method": "r²SCAN", "program": "dft", "energy_above_hull_meV_per_atom": 12, "magnetic_order": "none"}, "notes_on_the_results": {"notes": ["Every transition is moved up by 0.97 eV, which makes the least direct gap 3.39 eV, as in HSE06. The band gap in HSE06 is 3.37 eV, and without phonons nothing is absorbed between the two.", "The transition across r²SCAN's least direct gap, at Γ, is forbidden or nearly so: its Kane energy 2|p|²/m is under 0.01 eV. The first transition at that point whose mean Kane energy is 1 eV or more lies 1.17 eV higher.", "Direct absorption that is under 1 per μm, but can still matter in a thick piece, begins at the least direct gap of 3.39 eV.", "Some polarisation reaches 1 per μm at 3.73 eV, and at 3.83 eV all of them do, a spread of 0.10 eV. By axis, it is first reached at 3.83 eV across c and 3.73 eV along c.", "Up to 10 eV, the mean ε₂, smoothed by 0.1 eV, has peaks of 11 at 4.8 eV and 2.4 at 6.3 eV.", "Spin–orbit coupling, which is left out, narrows the least direct gap by 0.13 eV, and may move the onsets by as much."]}, "run_times": {"this_property": ["HSE06 single point with band energies (9 atoms, 81 k-points, bands at 5 k-points): 36 s on 16 vCPUs (Intel Xeon).", "r²SCAN single point with independent-particle optics, 2 runs (9 atoms, 150 k-points): 28 s (1 k-point for the optics, 31 empty bands) and 23 min (45 empty bands, k·p interpolation between the k-points) on 4 vCPUs (Intel Xeon).", "Together these used 1.7 vCPU-hours."]}}